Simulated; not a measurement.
{"formula": "NH4TiOF3", "space_group": "Pma2", "property": "electronic permittivity and Born charges", "method": {"name": "HSE06 perturbation theory, with the ions held, on the structure from r²SCAN+rVV10", "program": "dft", "known_error": "In our tests of HSE06 on 19 crystals without moments, the electronic permittivity was typically 2% from the measured one, and at worst 35% too low, but no tested crystal was molecular or hydrogen-bonded."}, "notes": ["The indices and the reflectance, at normal incidence, hold well below the gap and above the vibrations, and the polarisability is by Clausius and Mossotti's relation. A single permittivity is a mean over directions, and the single index and the reflectance follow from the mean electronic permittivity. The principal indices are listed lowest first, and the birefringence is their spread.", "Tensors have x along a and y in the plane of a and b, and a Born tensor is that of the atom at its site's listed position, with a row for each direction of the field. An element's sites are numbered in the structure's order.", "The remaining notes are on the crystal's structure and ground state.", "In a wide-gap oxide of Ti, V, Nb, Ta, Mo or W, the gap in r²SCAN+rVV10 is typically 0 to 15% below the measured edge of absorption, by our tests."], "caution": "Some of these results are doubtful; see the notes after them.", "values": {"electronic_permittivity": 2.96, "refractive_index": 1.72, "principal_refractive_indices": [1.572, 1.593, 1.966], "birefringence": 0.394, "reflectance_below_the_gap": 0.07, "electronic_polarisability_Å3_per_formula_unit": 8.32, "electronic_permittivity_tensor": [[3.87, 0, 0], [0, 2.54, 0], [0, 0, 2.47]], "born_charges_e": [{"site": "N", "mean": -0.59, "tensor": [[-0.44, 0, 0], [0, -0.71, 0.13], [0, 0.14, -0.63]]}, {"site": "H1", "mean": 0.57, "tensor": [[0.24, 0, 0], [0, 0.83, -0.47], [0, -0.44, 0.64]]}, {"site": "H2", "mean": 0.45, "tensor": [[0.4, 0, 0], [0, 0.51, 0.18], [0, 0.13, 0.43]]}, {"site": "H3", "mean": 0.46, "tensor": [[0.46, -0.01, 0.17], [0.07, 0.46, 0.05], [0.18, 0.03, 0.46]]}, {"site": "Ti", "mean": 5.83, "tensor": [[8.85, 1.4, 0], [0.09, 4.11, 0], [0, 0, 4.52]]}, {"site": "O", "mean": -3.12, "tensor": [[-6.89, 0, 0], [0, -1.24, 0.23], [0, 0.2, -1.23]]}, {"site": "F1", "mean": -1.46, "tensor": [[-0.9, -0.15, 0], [-0.02, -0.53, 0], [0, 0, -2.96]]}, {"site": "F2", "mean": -1.29, "tensor": [[-1.08, 0.19, 0.07], [0.22, -1.95, 0.11], [0.07, 0.13, -0.85]]}]}, "structure": {"cell": {"a": 7.245, "b": 6.237, "c": 3.904}, "sites": [["N", "2c", 0.25, 0.4238, 0], ["H", "2c", 0.25, 0.291, 0.1622], ["H", "2c", 0.25, 0.5604, 0.1455], ["H", "4d", 0.1369, 0.4195, 0.8425], ["Ti", "2a", 0, 0, 0.4992], ["O", "2c", 0.25, 0.07, 0.4602], ["F", "2a", 0, 0, 0.9923], ["F", "4d", 0.0534, 0.705, 0.52]], "relaxed_in": "r²SCAN+rVV10", "starting_structure": "a calculated one from the Open Quantum Materials Database"}, "ground_state": {"method": "r²SCAN+rVV10", "program": "dft", "energy_above_hull_meV_per_atom": 44, "magnetic_order": "none"}, "notes_on_the_results": {"notes": ["Light that passes straight through the layers has indices of 1.572 and 1.966, which differ by 0.394.", "The structure's stability wasn't tested in HSE06. In r²SCAN+rVV10 a vibration at Γ is imaginary, at 214i cm⁻¹."]}, "run_times": {"this_property": ["HSE06 single point (20 atoms, 16 k-points): 11 s on 16 vCPUs (AMD EPYC).", "HSE06 DFPT permittivity and Born charges with their ground state (20 atoms, 16 k-points, further k-points of its own for the field's response): 47 s on 16 vCPUs (AMD EPYC).", "Together these used 15 vCPU-minutes."]}}